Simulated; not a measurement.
{"formula": "Mn2Sb", "space_group": "P4/nmm", "property": "vacancy", "of": {"defect": "Sb vacancy", "ends_as": "Mn on Sb's site beside a vacancy of Mn", "charge": 0}, "method": {"name": "r²SCAN supercell, relaxed in a fixed cell", "program": "dft", "known_error": "In 25 pure metals the vacancy's energy was 0.3 eV from the measured one on average and up to 1.1 eV off; no alloy or metallic compound was checked, and of magnetic compounds only two oxides, whose O vacancies were 0.3 and 0.9 eV too high."}, "notes": ["It is in a ferrimagnetic supercell of 48 atoms that repeats every 10.6 Å.", "In the compound the chemical potential of Sb is at most its element's, and wherever it is lower, the vacancy costs less by as much.", "The values leave out spin–orbit coupling.", "The remaining notes are on the crystal's structure and ground state.", "r²SCAN can give a metal moments that are too large, or that the real one lacks, and can choose the wrong order.", "r²SCAN's large moments on Mn made several metals' volumes over 5% too large in our tests."], "caution": "The crystal's structure or ground state is in some doubt; see the notes after the results.", "values": {"formation_energy_with_its_atom_put_in_its_element_eV": 2.34, "the_same_with_no_atom_moved_eV": 2.93, "element_as": "rhombohedral Sb (space group R-3m)", "change_of_net_moment_muB": -2.8}, "structure": {"origin_choice": 2, "cell": {"a": 4.169, "c": 6.505}, "sites": [["Mn", "2a", 0.75, 0.25, 0], ["Mn", "2c", 0.25, 0.25, 0.2885], ["Sb", "2c", 0.25, 0.25, 0.7204]], "relaxed_in": "r²SCAN", "starting_structure": "a measured one from the Crystallography Open Database"}, "ground_state": {"method": "r²SCAN", "program": "dft", "energy_above_hull_meV_per_atom": 0, "magnetic_order": "ferrimagnetic", "kind_of_order_is_decided_in_this_method": false}, "notes_on_the_results": {"notes": ["Relaxing moves the nearest atoms: 9 Mn by between 2.56 Å inwards and 0.04 Å outwards. One Mn atom moves into the empty site and leaves its own, so the defect is an antisite beside a vacancy of Mn. The distances that shorten by 0.4 Å or more, to under 3.6 Å, are 1 Mn–Mn from 4.17 to 2.74 Å and 3 Mn–Mn from 5.04 to 2.82 Å.", "A learned potential (PET-OMat) gave DFT its first guess. It also pushed the atoms around this vacancy to look for other minima, and the lowest that it reached in that way led DFT to the form that counts. Such a search can miss a still lower one. Also relaxed: the same site from its first guess, 0.42 eV higher (its largest move is Mn's 0.13 Å). That comparison is only on the relaxation's coarser k-points.", "The remaining notes are on the crystal's structure and ground state.", "Learned potentials relaxed some other structures of this formula and put them higher, and DFT didn't calculate them, so one may still be lower.", "The magnetic order is undecided, since the lowest states are too close to rank with confidence."]}, "run_times": {"this_property": ["The learned potential PET-OMat, relaxations of a supercell with a vacancy (47 atoms, 1 defect position): 33 s on 16 vCPUs (Intel Xeon).", "r²SCAN relaxation in a fixed cell, 3 runs (16 k-points, spin-polarised): from 92 s (48 atoms, 4 steps) to 2.4 min (47 atoms, 7 steps) on 16 vCPUs (Intel Xeon), summing to 5.6 min.", "r²SCAN single point, 3 runs (spin-polarised): from 13 s (6 atoms, 1,536 k-points) to 13 min (47 atoms, 192 k-points) on 16 vCPUs (Intel Xeon), summing to 14 min.", "r²SCAN single point (6 atoms, 128 k-points, spin-polarised): 6 s on 4 vCPUs (AMD EPYC).", "Together these used 5.4 vCPU-hours.", "Its runs, timed or not, include those on the perfect crystal, but not any shared ones behind its element's energy."]}}